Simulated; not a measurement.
{"formula": "MnPdTe4", "space_group": "C2/m", "property": "one free layer's structure and bands, and the energy to peel it off the crystal", "method": {"name": "r²SCAN+rVV10", "program": "dft", "known_error": "Layers with moments or a Hubbard U are all but untested against measurement, and in our tests of r²SCAN+rVV10 on others its exfoliation energies lay within the wide scatter of measurements for three crystals and 35% under the one measurement for a fourth, and of gapless layers only graphene has been compared, whose work function it put 0.3 eV too low."}, "notes": ["Energies are for each Å² that the layer has in the crystal.", "The layer's values leave out spin–orbit coupling.", "The free layer keeps the order of spins that it has within the crystal, and no other was tried.", "r²SCAN can give a metal moments that the real one lacks, so the layer's may be false, and so may the bands that it has with them.", "The shortest contact between the crystal's layers is Te–Te.", "The layer was relaxed with about 14 Å of vacuum between its images, keeping its symmetry, and wasn't tested for distortions or unstable vibrations. Its cell is converged to about 0.3% by its stress, with any steps made between relaxations in fixed cells.", "The space group and the ground state are the bulk crystal's, as are the sizes of the errors in the later notes, though their warnings about the method hold for the layer too.", "The remaining notes are on the crystal's structure and ground state.", "r²SCAN+rVV10 can give a metal moments that are too large, or that the real one lacks, and can choose the wrong order."], "values": {"exfoliation_energy_meV_per_Å2": 29.5, "exfoliation_energy_meV_per_atom": 137, "layer_band_gap_eV": 0.0, "layer_states_at_fermi_level_per_eV_per_atom": 0.38, "layer_work_function_eV": 4.71, "layer_magnetic_order": "antiferromagnetic", "layer_thickness_between_outermost_nuclei_Å": 3.0, "layer_strain_when_freed_percent": {"least": -4.3, "greatest": -2.7}, "layer_spacing_in_the_crystal_Å": 5.47, "shortest_contact_between_layers_Å": 3.46}, "structure": {"free_layer": {"layer_group_in_its_standard_setting": "p2/m11", "cell": {"a": 3.884, "b": 13.345, "gamma": 90.0}, "columns": ["element", "x", "y", "height_Å", "moment_within_its_sphere_μB"], "atoms": [["Mn", 0.0, 0.0, 0.0, -3.4], ["Mn", 0.0, 0.5, 0.0, 3.4], ["Pd", 0.5, 0.25, 0.0, 0.0], ["Pd", 0.5, 0.75, 0.0, 0.0], ["Te", 0.5, 0.0818, -1.502, 0.14], ["Te", 0.5, 0.5818, -1.502, -0.14], ["Te", 0.0, 0.334, -1.484, -0.09], ["Te", 0.0, 0.834, -1.484, 0.09], ["Te", 0.0, 0.166, 1.484, 0.09], ["Te", 0.0, 0.666, 1.484, -0.09], ["Te", 0.5, 0.4182, 1.502, -0.14], ["Te", 0.5, 0.9182, 1.502, 0.14]], "relaxed_in": "r²SCAN+rVV10"}, "bulk_crystal": {"cell": {"a": 13.082, "b": 3.99, "c": 6.973, "beta": 123.24}, "sites": [["Mn", "2a", 0, 0, 0], ["Pd", "2d", 0, 0.5, 0.5], ["Te", "4i", 0.1301, 0, 0.4663], ["Te", "4i", 0.3695, 0, 0.0357]], "relaxed_in": "r²SCAN+rVV10", "starting_structure": "a calculated one, made by putting other elements into a structure from the Materials Project or the Crystallography Open Database and relaxing it with the learned potential PET-OMat"}}, "ground_state": {"method": "r²SCAN+rVV10", "program": "dft", "energy_above_hull_meV_per_atom": 24, "magnetic_order": "antiferromagnetic"}, "notes_on_the_results": {"notes": ["The cell given is the layer's magnetic one, with 2 times the area of its chemical cell."]}, "run_times": {"this_property": ["r²SCAN+rVV10 single point, 13 runs (12 atoms, spin-polarised): from 29 s (70 k-points, cell with vacuum) to 1.9 min (672 k-points) on 16 vCPUs (AMD EPYC), summing to 18 min.", "r²SCAN+rVV10 relaxation in a fixed cell, 6 runs (12 atoms, 56 k-points, spin-polarised, cell with vacuum, 4 steps): 37 to 51 s each on 16 vCPUs (AMD EPYC), summing to 4.2 min.", "r²SCAN+rVV10 single point with band energies (12 atoms, 70 k-points, bands at 106 k-points, spin-polarised, cell with vacuum): 82 s on 16 vCPUs (AMD EPYC).", "Together these used 6.3 vCPU-hours."]}}